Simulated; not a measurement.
{"formula": "HfAuZn2", "space_group": "F-43m", "property": "orbital make-up of the electronic states", "method": {"name": "r²SCAN, with Löwdin's projections of the states", "program": "our DFT code", "known_error": "In our tests on 61 crystals, our DFT code and VASP agreed within 0.05 eV on a centre and 1 point on a share nine times in ten, but another choice of orbitals often changes a share by 10 to 60% of itself, and typically moves a centre by 0.1 eV, or by 0.3 for an early metal's d and 0.7 for a metal's p."}, "notes": ["Our DFT code projects the states on free atoms' orbitals, made orthogonal by Löwdin's method, and our own script averages over energy, so counts and shares are approximate.", "A shell's centre is the mean energy of the middle 80% of its filled states, over all its element's atoms, and its marks are the means around their 10% and 90% points. Its count includes its share of the bonds, so a formally empty shell has one too.", "In our tests against measurement (in arXiv:1505.05245 and arXiv:2007.11150), r²SCAN put the d states of Zn and Cd 1.6 to 3.2 eV too high.", "Energies are from the Fermi level, and states are counted down to −12 eV, or −17 for Hf 5d and Zn 3d. A shell may have gaps between its marks, so its centre is a mean and needn't be a level. Weight in a distant band can pull a mark far out, and the centre too.", "Densities of states are of both spins, and are converged to about 5%, except beside narrow peaks and in dips. Those at the Fermi level are averaged over about 0.1 eV, so beside a steep edge they take in its tail.", "These states are calculated without spin–orbit coupling, which would split Au 5d and Hf 5d."], "caution": "Some of these results are doubtful; see the notes after them.", "values": {"filled_shells": {"Hf 5d": {"electrons_per_atom": 3.8, "centre_eV": -3.12, "lower_mark_eV": -7.3, "upper_mark_eV": -0.8}, "Au 5d": {"electrons_per_atom": 9.5, "centre_eV": -5.94, "lower_mark_eV": -7.3, "upper_mark_eV": -4.7}, "Zn 3d": {"electrons_per_atom": 10.0, "centre_eV": -8.03, "lower_mark_eV": -8.4, "upper_mark_eV": -7.4}}, "states_at_the_fermi_level_per_eV_per_atom": 0.3, "mean_states_per_eV_per_atom_in_ranges_from_the_fermi_level": {"−1.5 to 0 eV": 0.31, "−0.3 to 0 eV": 0.25, "0 to 0.3 eV": 0.39, "0 to 1.5 eV": 0.55}, "shares_at_the_fermi_level_percent": {"Hf 5d": 50, "Au 5d": 8, "Zn 3d": 1, "the rest": 41}, "states_at_the_fermi_level_per_eV_per_atom_of_its_element": {"Hf 5d": 0.59, "Au 5d": 0.092, "Zn 3d": 0.008}}, "structure": {"cell": {"a": 6.432}, "sites": [["Hf", "4a", 0, 0, 0], ["Au", "4c", 0.25, 0.25, 0.25], ["Zn", "4b", 0.5, 0.5, 0.5], ["Zn", "4d", 0.75, 0.75, 0.75]], "relaxed_in": "r²SCAN", "starting_structure": "a calculated one from the Open Quantum Materials Database"}, "ground_state": {"method": "r²SCAN", "program": "our DFT code", "energy_above_hull_meV_per_atom": 64, "magnetic_order": "none"}, "notes_on_the_results": {"notes": ["Within 1.5 eV of the Fermi level the density of states, per eV and atom and averaged over about 0.1 eV, is highest (2.31) at the upper end of that range. Within 1.5 eV of the Fermi level it is lowest (0.17) at −0.65 eV.", "The rest of the states lies in shells that aren't named, such as most elements' outer s, or in no orbital, as between the atoms. At the Fermi level it is so large that the named shells are a poor description. Most metals' empty p shells aren't projected on, so their neighbours' counts and shares take in part of that weight."]}, "run_times": {"this_property": ["Our DFT code, r²SCAN single point with density of states (4 atoms, 10×10×10 k-mesh, 18×18×18 k-mesh for the density of states): 32 s on 4 vCPUs (Intel Xeon)."]}}